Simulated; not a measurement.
{"formula": "N2H4·H2O", "space_group": "P3_121", "property": "relaxed structure and formation energy", "method": {"name": "r²SCAN+rVV10", "program": "dft", "known_error": "On molecular and organic crystals with hydrogen in our tests, none with a Hubbard U, it put 14 formation energies 0.1 eV per atom below their measured enthalpies, and made volumes 5% too small, on average. Its competing phases and elements may have used any of our builds. Put on one zero, their energies agreed within 0.13 meV per atom in nine of ten, but about one magnetic run in fifty ended in another state."}, "notes": ["A learned potential took the relaxation's first steps, and DFT finished it. No distortion of lower symmetry was looked for, except any that an order of spins or orbitals brings, so the crystal may be unstable against one.", "The hull is built from a list of measured and predicted phases of these elements, in the same method. Most of those were relaxed by a learned potential and then loosely by DFT, which in a few left the potential's cell as it was.", "The formation energy leaves out zero-point energy, which matters with so much hydrogen, and in our tests those of compounds rich in N–H bonds lay 0.06 to 0.19 eV per atom below their measured enthalpies.", "The cohesive energy is relative to free atoms, and not to free molecules.", "A label such as H1 counts that element's sites, in the structure's order.", "The formation energy is relative to O₂ molecules, N₂ molecules and H₂ molecules.", "In a crystal of molecules, the gap in r²SCAN+rVV10 was typically 35 to 45% narrower than by G₀W₀ in our tests."], "structure": {"cell": {"a": 4.775, "c": 10.586}, "sites": [["O", "3a", 0.272, 0, "1/3"], ["N", "6c", 0.1661, 0.4116, 0.188], ["H", "6c", 0.075, 0.8525, 0.384], ["H", "6c", 0.1556, 0.6907, 0.777], ["H", "6c", 0.2196, 0.6273, 0.2289]], "relaxed_in": "r²SCAN+rVV10", "before_relaxation": {"source": "a calculated one from the Materials Cloud three-dimensional crystals database, as copied in the data set Massive Atomic Diversity", "space_group": "P3_121", "cell": {"a": 4.646, "c": 10.771}, "sites": [["O", "3a", 0.2863, 0, "1/3"], ["N", "6c", 0.166, 0.3999, 0.191], ["H", "6c", 0.0786, 0.8493, 0.3867], ["H", "6c", 0.138, 0.6717, 0.7838], ["H", "6c", 0.2155, 0.6186, 0.2358]]}}, "values": {"formation_energy_eV_per_atom": -0.442, "energy_above_hull_meV_per_atom": 141, "cohesive_energy_eV_per_atom": 3.38, "band_gap_eV": 5.09, "gap_is_direct": false, "least_direct_gap_eV": 5.14, "density_g_per_cm3": 1.19, "volume_Å3_per_atom": 7.74, "magnetic_order": "none", "dimensions_of_bonding": 0, "is_polar": false, "nearest_neighbours_Å": {"O–H": 1.0, "N–H": 1.02}, "neighbours": {"O": "2 H at 1.00 Å (108° apart)", "N": "2 H at 1.02 Å (107° apart) and 1 N at 1.45 Å", "H1": "1 O at 1.00 Å, facing 1 N at 1.73 Å (O–H···N 175°)", "H2": "1 N at 1.02 Å, facing 1 O at 2.10 Å (N–H···O 157°)", "H3": "1 N at 1.02 Å, facing 1 O at 2.00 Å (N–H···O 170°)"}, "lowest_mixture_of_other_formulas": [{"formula": "NH3·H2O", "space_group": "Pbca", "share_of_atoms": 0.778, "formation_energy_eV_per_atom": -0.675}, {"formula": "NH3", "space_group": "P2_13", "share_of_atoms": 0.148, "formation_energy_eV_per_atom": -0.365, "structure_is_from": "the Materials Project"}, {"formula": "N2", "space_group": "P4_2/mnm", "share_of_atoms": 0.074, "formation_energy_eV_per_atom": -0.047, "structure_is_from": "the Materials Project"}], "energy_above_that_mixture_meV_per_atom": 141}, "notes_on_the_results": {"notes": ["The strongest bonds, judged by their lengths, form separate N₂H₄ and H₂O groups, and the shortest contact between those is N–H at 1.73 Å. Between atoms other than H it is O–N at 2.73 Å.", "Another structure of this formula, one from the Materials Project in space group P3_121 too but with its atoms arranged differently, lies 13 meV per atom above the crystal.", "No moments survive from a start with parallel spins.", "The band gap is indirect, from L to Γ. The least direct gap lies at Γ."]}, "run_times": {"relaxation_and_ground_state": ["The learned potential PET-MAD, first guess at the structure, which DFT may not use (27 atoms): 11 s on 4 vCPUs (Intel Xeon).", "r²SCAN+rVV10 single point (27 atoms, 50 k-points, spin-polarised): 13 s on 4 vCPUs (Intel Xeon).", "r²SCAN+rVV10 relaxation, 2 runs (27 atoms): 9 s (50 k-points, 11 steps) and 9 s (243 k-points, 2 steps) on 16 vCPUs (AMD EPYC).", "r²SCAN+rVV10 single point with band energies, 2 runs (27 atoms, 75 k-points): 6 s (bands at 19 k-points) and 7 s (bands at 52 k-points) on 16 vCPUs (AMD EPYC).", "r²SCAN+rVV10 single point with band energies (27 atoms, 75 k-points, bands at 11 k-points): 10 s on 4 vCPUs (Intel Xeon).", "Together these used 11 vCPU-minutes."]}}